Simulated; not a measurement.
{"formula": "CdBeS2", "space_group": "Pmc2_1", "property": "spin–orbit splittings at the band edges", "method": {"name": "r²SCAN with spin–orbit coupling", "program": "dft", "known_error": "In our tests on 11 semiconductors with no atom heavier than tellurium, r²SCAN's split-off energies were typically 5% under the measured ones (in Carrier and Wei, arXiv:cond-mat/0403409), while its gaps are usually too narrow, and its spin splittings have had only one test against measurement (Sakano et al., arXiv:1205.3005)."}, "notes": ["The bands, and so the gap, were made self-consistent with spin–orbit coupling, with no atom moved.", "The remaining notes are on the crystal's structure and ground state.", "The gap in r²SCAN is typically 20 to 30% too narrow, by our tests."], "structure": {"cell": {"a": 3.695, "b": 6.698, "c": 6.224}, "sites": [["Cd", "2a", 0, 0.1755, 0], ["Be", "2b", 0.5, 0.3453, 0.4942], ["S", "2a", 0, 0.193, 0.4058], ["S", "2b", 0.5, 0.3787, 0.8335]], "relaxed_in": "r²SCAN", "starting_structure": "a calculated one from the Alexandria database"}, "values": {"r²SCAN_gap_without_the_coupling_eV": 2.7, "r²SCAN_gap_with_the_coupling_eV": 2.7, "valence_top_at": "Γ", "conduction_bottom_at": "Γ", "valence_spin_splitting_meV": 0, "valence_spin_splitting_coefficient_α_eV_Å": "under 0.05", "conduction_spin_splitting_meV": 0, "conduction_spin_splitting_coefficient_α_eV_Å": "under 0.05"}, "ground_state": {"method": "r²SCAN", "program": "dft", "energy_above_hull_meV_per_atom": 63, "magnetic_order": "none"}, "notes_on_the_results": {"notes": ["Without the coupling, neither edge is a threefold level that lies clear of the other bands, so no split-off energy is given.", "Spins at the valence edge: the band's two branches lie within 1 meV of each other. Near Γ they have no splitting that is linear in k, or one with a coefficient under 0.05 eV Å. The fit gives about 0.013, which is too small to be resolved here.", "Spins at the conduction edge: the band's two branches lie within 1 meV of each other. Near Γ they have no splitting that is linear in k, or one with a coefficient under 0.05 eV Å. The fit gives about 0.022, which is too small to be resolved here."]}, "run_times": {"this_property": ["r²SCAN+SOC single point with band energies (8 atoms, 60 k-points, with a search for the band edges over many further k-points): 20 s on 16 vCPUs (AMD EPYC)."]}}